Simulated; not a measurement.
{"formula": "CsTlCuCl6", "space_group": "C2", "property": "magnetic ground state among collinear orders", "method": {"name": "r²SCAN+rVV10", "program": "dft", "known_error": "On insulators without a U in our tests, it told rightly whether a magnet has a net moment or is an antiferromagnet in 124 of 135, missed measured ordered moments by 0.4 μB on average, and gave an order to 9 of 22 that really have none. Its competing phases and elements may have used any of our builds. Put on one zero, their energies agreed within 0.13 meV per atom in nine of ten, but about one magnetic run in fifty ended in another state."}, "notes": ["The moments are spins alone, and a site's is that within a sphere whose radius is about 0.4 of its atom's shortest bond.", "A label such as Cl1 counts that element's sites, in the structure's order.", "The values with spin–orbit coupling rest on a further run, with no atom moved and the spins started along c. All the others leave it out.", "r²SCAN binds monovalent Cu in halides too weakly against divalent Cu and the metal, by 0.3 to 0.5 eV for each Cu atom in our tests against measurement. So it makes the real CuCl, CuBr and CuI unstable, and halides with less Cu too stable.", "Without a U, the gap in r²SCAN+rVV10 of a compound with moments on an open d shell can be several times too narrow."], "caution": "Some of these results are doubtful; see the notes after them.", "values": {"magnetic_order": "ferromagnetic", "kind_of_order_is_decided_in_this_method": false, "net_moment_μB_per_formula_unit": 1.0, "magnetisation_T": 0.041, "site_moments_μB": {"Cu": 0.58, "Cl1": 0.09, "Cl3": 0.08}, "with_spin_orbit": {"sizes_of_spin_moments_μB": {"Cu": 0.58}, "net_spin_moment_μB_per_formula_unit": 1.0}, "without_it_on_the_same_k_points": {"sizes_of_spin_moments_μB": {"Cu": 0.58}, "net_spin_moment_μB_per_formula_unit": 1.0}, "list_of_orders": [{"order": "spins opposed in half of the Cu–Cu pairs at 6.35 Å and none at 7.74 Å", "energy_meV_per_magnetic_atom": -0.6}, {"order": "spins opposed in half of the Cu–Cu pairs at 6.35 Å and all at 7.74 Å", "energy_meV_per_magnetic_atom": -0.3}, {"order": "spins opposed in none of the Cu–Cu pairs at 6.35 Å and all at 7.74 Å", "energy_meV_per_magnetic_atom": -0.2}, {"order": "spins opposed in all of the Cu–Cu pairs at 6.35 Å and all at 7.74 Å", "energy_meV_per_magnetic_atom": -0.1}, {"order": "parallel spins", "energy_meV_per_magnetic_atom": 0}]}, "structure": {"cell": {"a": 6.916, "b": 10.66, "c": 7.741, "beta": 96.46}, "sites": [["Cs", "2a", 0, 0, 0], ["Tl", "2b", 0, 0.358, 0.5], ["Cu", "2b", 0, 0.7091, 0.5], ["Cl", "4c", 0.13, 0.557, 0.6845], ["Cl", "4c", 0.1892, 0.2242, 0.7256], ["Cl", "4c", 0.1788, 0.858, 0.6611]], "relaxed_in": "r²SCAN+rVV10", "starting_structure": "a calculated one from the Alexandria database"}, "ground_state": {"method": "r²SCAN+rVV10", "program": "dft", "energy_above_hull_meV_per_atom": 51}, "notes_on_the_results": {"notes": ["By their coarse meshes of k-points, the list's energies can be several meV off.", "The lowest orders that were compared lie within 1 meV per magnetic atom of each other, so in this method the crystal would order only below about 10 K, if at all, unless other pairs of spins couple more strongly.", "The magnetic order is undecided, since the lowest states are too close to rank with confidence. One of them has opposed spins and no net moment, and the values are for another.", "No state is clearly lower than this one, of those found from seven collinear starts. The list's distances and energies, per Cu, are from rougher runs with fewer k-points, on the structure relaxed from parallel spins. With the full k-points, and relaxed only where that promised a gain, the best other state lies 0.3 meV per Cu lower. That is so slight that parallel spins are shown by convention. The gap depends on the order: in r²SCAN+rVV10 and on the same k-points, another state, with opposed spins and no net moment, has a gap that is 0.10 eV wider. The list leaves out further states, from 0.0 up."]}}